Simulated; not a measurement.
{"title": "The binding of Zr–N pairs in Cu", "host": {"structure": "face-centred cubic", "space_group": "Fm-3m (225)", "sites_in_the_supercell": 108, "its_shortest_side_Å": 10.7}, "method": "Plane-wave PAW DFT in VASP 6.6.1, at 0 K and with no zero-point energy, in one periodic supercell of the ideal crystal. The learned potential PET-MAD proposed starts, and r²SCAN relaxed them. PBEsol and RPBE are single points on those structures, scaled to each one's own volume, and might themselves prefer others. All three share r²SCAN's corrections for a denser k-mesh and for elastic images. Relaxations were at a fixed lattice, at 420 eV on a 2×2×2 shifted mesh. The pairs' began shaken, and any symmetry that they nearly ended with was then made exact. The guests' values are from final single points at 500 eV, on a 4×4×4 shifted mesh, with Gaussian smearing of 0.2 eV extrapolated to none. The denser mesh is 6×6×6 shifted, with r²SCAN's density held, so VASP warns of its stress and forces, which aren't used. The potential relaxed 33 placings of the pair, and r²SCAN 3 of those: the nearest few, and the potential's lowest. So a lower form, or a bound one further apart, can have been missed. Of the forms that the potential's lowest led to, 1 lay over 0.12 eV above r²SCAN's lowest at the relaxations' settings, and went no further. Sites are compared without the correction for images, with a replaced atom going to the bulk. No run with a guest had spin.", "definitions": "A binding energy is the total energy of the two lone guests' cells, less that of the pair's cell and the perfect one, so it's positive where they attract. It's corrected for each cell's elastic energy with its periodic images, by point dipoles in an anisotropic continuum, from r²SCAN's stresses and stiffness in all three methods. Each guest is on the site that r²SCAN found lowest for it alone, of those listed as tried, and may shift in a pair. Only the lowest place of each sort is given, and another, such as a second kind of void, can lie within 0.03 eV. The host lacks only the atoms that the guests replace. No further vacancy, antisite or third guest takes part, and nothing precipitates, though any of those may lie far lower. Spins are collinear, with no spin–orbit coupling. A relaxation volume is that by which the free crystal would swell, and a moment is that in the atom's own sphere. A guest's neighbours are the host's atoms up to 0.35 Å beyond its nearest. A lone guest's offset of under 0.1 Å from its site may only be left from a shaken start.", "lab_check": "Pairs of a substitutional and an interstitial guest missed our mark against measurements. For O with Ti, V and Ta in Nb, r²SCAN binds too weakly by 0.19, 0.14 and 0.24 eV (27, 25 and 80%), so its mean error is 37% of their mean binding, where the mark was 30%. The signs and the order are right. Those measurements (Lauf and Altstetter, Acta Metall. 27, 1979) rest on a model of trapping in alloys of a few per cent. No other host, and no interstitial but O, was checked.", "known_errors": "The cell's size is probably the largest error. Going from 108 to 256 atoms moved r²SCAN's binding energy of the closest pair by 0.004 eV (2%) for Al–Al in Cu and 0.005 (10%) for Cu–Cu in Al, but by 0.08 (48%) for Ti–O in Al, whose greatest fell by 0.06 (60%). So one of under about 0.1 eV may be the cell's, even where the methods agree. Relaxing at the coarser settings can leave 0.02 eV, which is 20% of a weak binding of 0.1 eV. In five cases, denser meshes moved r²SCAN's by up to 0.024 eV (at most 14% of a case's largest), and the other two methods', with the shared correction, by up to 0.04 (at most 42%). In two, a higher cutoff with harder datasets moved them by up to 0.008 eV (5%). Those tests moved a lone guest's relaxation volume by up to 1.3 Å³ (20%). A harder search with the same potential, from another seed, found no lower pair in 6 of 6 cases. All these tests were in Al or Cu, but for one of the self-consistent mesh in Mo. Halving the smearing moves a binding energy by 0.005 eV on average (5% of a weak one), and by up to 0.025. No second code has repeated these values.", "host's_volume_per_atom_Å³": {"r²SCAN": 11.39, "PBEsol": 11.31, "RPBE": 12.41}, "lone_guests_in_r²SCAN": {"Zr": {"site": "in place of Cu", "neighbours_Å": "12 Cu at 2.63", "off_its_site_Å": 0.0, "Bader_charge": 1.51, "relaxation_volume_Å³": 11.6, "principal_elastic_dipoles_eV": [11.8, 11.8, 11.8]}, "N": {"site": "between the sites", "other_sites_tried_eV_above_it": {"off-centre in a vacancy of Cu": 0.79}, "neighbours_Å": "6 Cu at 1.92", "Bader_charge": -1.2, "relaxation_volume_Å³": 10.0, "principal_elastic_dipoles_eV": [10.2, 10.2, 10.2]}}, "pairs": [{"distance_Å": 1.99, "binding_energy_eV": {"r²SCAN": 1.145, "PBEsol": 1.08, "RPBE": 1.177}, "of_which_the_corrections_eV": {"for_images": 0.06, "to_the_densest_mesh": -0.055}, "r²SCAN": {"shared_neighbours": 4, "host's_largest_move_Å": 0.18, "Zr": {"neighbours_Å": "4 Cu at 2.60, 4 Cu at 2.67, 4 Cu at 2.79", "off_its_site_Å": 0.13, "Bader_charge": 1.64}, "N": {"neighbours_Å": "1 Cu at 1.90, 4 Cu at 1.96", "Bader_charge": -1.34}}}, {"distance_Å": 4.11, "binding_energy_eV": {"r²SCAN": 0.012, "PBEsol": 0.006, "RPBE": 0.027}, "of_which_the_corrections_eV": {"for_images": 0.047, "to_the_densest_mesh": -0.032}, "r²SCAN": {"shared_neighbours": 1, "host's_largest_move_Å": 0.18, "Zr": {"neighbours_Å": "1 Cu at 2.60, 1 Cu at 2.61, 2 Cu at 2.62, 3 Cu at 2.63, 1 Cu at 2.64, 4 Cu at 2.65", "off_its_site_Å": 0.03, "Bader_charge": 1.51}, "N": {"neighbours_Å": "1 Cu at 1.89, 1 Cu at 1.91, 4 Cu at 1.92", "Bader_charge": -1.21}}}], "greatest_binding_energy_of_these_eV": {"r²SCAN": 1.145, "PBEsol": 1.08, "RPBE": 1.177}, "the_methods'_agreement": {"the_closest_form": "attracts in r²SCAN, PBEsol and RPBE", "each_method's_lowest_form": "attracts in r²SCAN, PBEsol and RPBE", "methods_that_prefer_another_form_than_r²SCAN's_by_over_0.02_eV": "none"}, "pairing_constant": {"about": "The number of pairs over the product of the lone guests' numbers, all three counted per host atom, in a dilute solution at equilibrium. It's summed over the listed forms that bind, each by its number of orientations, and has no vibrational or magnetic entropy, so it's good only to an order of magnitude at best. It's less sure where a lone guest rattles on its site, as F does in Cu, whose 24 orientations could as well count as one. The guests may not move fast enough to reach it.", "log10_at_100_°C": {"r²SCAN": 16.2, "PBEsol": 15.4, "RPBE": 16.7}, "log10_at_400_°C": {"r²SCAN": 9.4, "PBEsol": 8.9, "RPBE": 9.6}}, "atoms_near_r²SCAN's_lowest_pair_Å": "Zr 0.00 0.00 0.00; N 0.00 0.00 1.99; Cu 0.00 0.00 3.89; Cu 1.96 0.00 1.98; Cu -1.96 0.00 1.98; Cu 0.00 1.96 1.98; Cu 0.00 -1.96 1.98; Cu 1.92 0.00 -1.76; Cu -1.92 0.00 -1.76; Cu 0.00 1.92 -1.76; Cu 0.00 -1.92 -1.76; Cu 1.88 1.88 0.09; Cu -1.88 1.88 0.09; Cu 1.88 -1.88 0.09; Cu -1.88 -1.88 0.09; Cu 1.82 1.82 3.76; Cu -1.82 1.82 3.76; Cu 1.82 -1.82 3.76; Cu -1.82 -1.82 3.76", "doubts": ["Some of these results are doubtful; see the notes after them."], "notes_on_the_results": {"doubts": ["At 4.11 Å, the correction to the densest mesh is over half the size of r²SCAN's binding energy, and a denser one could change it again. The methods share that correction, so their agreement doesn't test it."]}, "run_times": ["a reference's energy against its size, by r²SCAN in VASP (1 atoms): 138 s on 32 vCPUs (AMD EPYC).", "a reference's energy against its size, by PBEsol in VASP (1 atoms): 50 s on 32 vCPUs (AMD EPYC).", "a reference's energy against its size, by RPBE in VASP (1 atoms): 55 s on 32 vCPUs (AMD EPYC).", "a relaxation by r²SCAN at the quick settings, in VASP, 9 runs (108 to 109 atoms): 539 to 2,564 s each on 32 vCPUs (AMD EPYC, Intel Xeon).", "the strained host, for its stiffness, by r²SCAN in VASP, 6 runs (1 atoms): 391 to 592 s each on 32 vCPUs (AMD EPYC).", "tests of the perfect cell for a distortion and a moment, by r²SCAN in VASP (108 atoms): 4,659 s on 32 vCPUs (AMD EPYC).", "a single point by r²SCAN at the final settings, and on a denser mesh with its density held, in VASP, 6 runs (108 to 109 atoms): 1,173 to 8,258 s each on 32 vCPUs (AMD EPYC, Intel Xeon).", "a search with the learned potential PET-MAD, 6 runs: 26 to 172 s each on 8 vCPUs (AMD EPYC, Intel Xeon).", "a single point by PBEsol at the final settings, in VASP, 5 runs (108 to 109 atoms): 366 to 2,166 s each on 32 vCPUs (AMD EPYC, Intel Xeon).", "a single point by RPBE at the final settings, in VASP, 5 runs (108 to 109 atoms): 449 to 1,846 s each on 32 vCPUs (AMD EPYC)."]}